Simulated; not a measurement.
{"formula": "Ta4AlC3", "space_group": "P6_3/mmc", "property": "the elastic constants, and the bulk, shear and Young's moduli", "method": {"name": "small strains, starting from the crystal as relaxed in r²SCAN+D3", "program": "our DFT code", "run_in": "r²SCAN+D3", "as_run": ["Our DFT code strained the relaxed crystal, in r²SCAN+D3."], "in_general": "The cell is strained slightly along each independent direction, its atoms are relaxed, and the elastic constants are read from the stresses, in the ground state's own method and magnetic order. The moduli are Hill's means for a dense polycrystal at 0 K. They say how a perfect crystal gives at first, and nothing of when it yields or breaks. Our DFT code, VASP or ABINIT gives the forces and stresses, and our own scripts fit the constants to them. Outside our DFT code they also relax the atoms, and they correct VASP's stress for its cutoff.", "caveats": ["Two forms have this group. This is β, with some Ta in trigonal prisms of C, and α is calculated apart."]}, "notes": ["Our DFT code strained the relaxed crystal, in r²SCAN+D3."], "structure": {"cell": {"a": 3.078, "c": 24.522}, "sites": [["Ta", "4f", "1/3", "2/3", 0.0547], ["Ta", "4f", "1/3", "2/3", 0.6596], ["Al", "2c", "1/3", "2/3", 0.25], ["C", "2a", 0, 0, 0], ["C", "4e", 0, 0, 0.1105]], "relaxed_in": "r²SCAN+D3", "starting_structure": "a calculated one from the Materials Project"}, "values": {"bulk_modulus_in_GPa": 258, "shear_modulus_in_GPa": 163, "Young's_modulus_in_GPa": 405}, "notes_on_the_results": {"notes": ["Elastic constants in GPa (atoms relaxed under strains of about 2%, x along a and y in the plane of a and b): C₁₁ = 498, C₁₂ = 139, C₁₃ = 148, C₃₃ = 457, C₄₄ = 150.", "A polycrystal, by Hill's mean: bulk modulus 258 GPa, shear modulus 163 GPa, Young's modulus 405 GPa, Poisson's ratio 0.24."]}, "run_times": {"this_calculation": ["Our DFT code, r²SCAN+D3 relaxation in a fixed cell for the elastic constants, 4 runs (16 atoms, 1,452 k-points): from 26 s to 3.0 min (both of those: 5 steps) on 16 vCPUs, summing to 7.0 min."]}}